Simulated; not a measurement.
{"formula": "SiC", "space_group": "P6_3mc", "property": "point defect", "of": {"defect": "N on C's site", "site": ["C", "2b", "1/3", "2/3", 0.4381]}, "method": {"name": "r²SCAN supercell at one k-point, searched from several starting structures in PBEsol, corrected for its size, and set against HSE06's band edges, with the energies of the states that are stable or nearly so from a larger supercell of 184 atoms", "program": "VASP 6.6.1, with our DFT code for the band edges and the permittivity, and pydefect 0.10.1 for the correction", "known_error": "Twenty donors' levels were 0.15 eV from measured ones on average, but the seven deeper than 0.1 eV were 0.4 off and the worst 1.4; formation energies were 0.5 eV off for Schottky and Frenkel pairs, nearly all in halides, and a like calculation of neutral oxygen vacancies was 0.8 eV off; those tests had no larger supercell."}, "notes": ["A DX centre isn't ruled out, since the search has missed that deep state of charge −1 in other such donors. Only the nearest neighbours are listed, so longer bonds may be left out. An element's sites are numbered in the order in which the structure lists them. HSE06 often makes so wide a gap too narrow, by a few tenths of an eV or, in the widest, by over 2 eV, so levels may lie further from one edge or both than is given, and one just inside the true gap may be missed. The edges' error also passes into the formation energies of charged states, and of those with a shallow or localised carrier.", "The remaining notes are on the crystal's structure and ground state.", "A crystal with this formula and space group has been made, but this one began from another, predicted structure, and needn't have the same arrangement of atoms.", "The gap in r²SCAN is typically 20 to 30% too narrow, by our tests."], "caution": "The crystal's structure or ground state is in some doubt; see the notes after the results.", "structure": {"cell": {"a": 3.078, "c": 10.076}, "sites": [["Si", "2a", 0, 0, 0], ["Si", "2b", "1/3", "2/3", 0.2501], ["C", "2a", 0, 0, 0.1874], ["C", "2b", "1/3", "2/3", 0.4381]], "relaxed_in": "r²SCAN", "starting_structure": "a calculated one from the Alexandria database"}, "values": {"host_band_gap_eV": 3.14, "stable_charges": [1, 0], "further_charges_may_be_stable": true, "transition_levels": [{"charges": "+1/0", "above_valence_band_eV": 3.09, "below_conduction_band_eV": 0.05, "kind": "shallow donor"}], "formation_energy_with_fermi_level_at_valence_band_top_eV": {"+1": -1.3, "0": 1.79, "-1": 5.49}, "formation_energy_with_fermi_level_in_mid_gap_eV": 0.27, "growth_for_these_energies": {"favours_the_defect": "most", "chemical_potentials_from_elements_at_0_K_eV": {"N": -2.25, "C": -0.6}, "in_equilibrium_with": ["elemental Si", "solid Si₃N₄ from the Materials Project"]}}, "measured": ["Measured on SiC (4H, P63mc): defect level below the conduction band 100 meV (for N, donor).", "Measured on SiC (4H, P63mc): defect level below the conduction band 0.054 eV (for N, donor, hexagonal site).", "Measured on SiC (4H, P63mc): defect level below the conduction band 0.066 eV (for N, donor, C site, one of two inequivalent sites).", "Measured on SiC (4H, P63mc): defect level below the conduction band 52 meV, or 0.052 eV (for N, shallow donor).", "Measured on SiC (4H, P63mc): defect level below the conduction band 50 meV (for N, donor, hexagonal site h)."], "ground_state": {"method": "r²SCAN", "program": "our DFT code", "energy_above_hull_meV_per_atom": 0, "magnetic_order": "none"}, "notes_on_the_results": {"notes": ["Charges from +1 to −1 were calculated, in a supercell of 96 atoms whose images lie 10.1 Å apart. There, at one mean-value k-point, away from Γ, VASP relaxed 19 defect structures with PBEsol, and then, with r²SCAN, the best at each charge that the defect held. A relaxation stops, often at its first step in the second functional, once it is predicted to gain under 4 meV more in the first or 8 meV in the second, and that gain is counted. One that runs out of steps may have up to 50 meV left. The size correction (after Kumagai and Oba) uses a static permittivity of 9.8 to 10.4 by axis. Each of two sites of C had its own search through the charges. The numbers here are for the site C2, on which the defect costs least in r²SCAN, to within 0.05 eV, at a charge of +1.", "Aligned by the mean electrostatic potential, HSE06's valence-band top lies 0.49 eV below r²SCAN's, and its conduction-band bottom 0.04 eV above r²SCAN's, whose gap is 2.61 eV with the supercell's settings. Unless it is said below, a deep level stays put while those edges move, so its depth changes by that edge's shift.", "With r²SCAN, VASP also relaxed the states that are stable or nearly so in a larger supercell, of 184 atoms whose images lie 13.0 Å apart, and corrected them likewise. That changed their energies by −0.02 eV at +1. The results include those changes, while the structures and any other state's energy are the first cell's. Counting from the valence-band top, the first cell alone gave (+1/0) shallow, about 0.049 eV from the conduction-band bottom by a hydrogen-like model.", "The level (+1/0) is shallow: no deeper state of its electron was found by a search that began in PBEsol, and a hydrogen-like model with a calculated band mass of 0.35 free-electron masses binds it by roughly 0.049 eV. No negative state was found to be stable in the gap (though the crossing (+1/−1) lies only 0.25 eV inside the conduction band).", "At a charge of +1, it has 4 Si at 1.91 Å, where C had 4 Si at 1.89 Å.", "At a charge of −1 it or the atoms near it can rearrange, but the best such structure that was found misses being stable by 0.55 eV where it comes nearest: it has 3 Si at 1.81 Å, where C had 4 Si at 1.89 Å.", "The levels on the other site are only for information, and are from r²SCAN's energies in the first supercell, counted from HSE06's valence-band top. On C1 it costs 0.06 eV more in mid-gap, and has (+1/0) shallow, about 0.049 eV from the conduction-band bottom by a hydrogen-like model.", "N₂ is taken as no richer than at 1000 K and 1 bar, and all else is at 0 K. With the Fermi level less than 1.30 eV above the valence-band top its energy is below zero, so it would form until it had pushed the Fermi level back.", "The remaining notes are on the crystal's structure and ground state.", "Another structure of this formula is level with the crystal within the error of its estimate. The estimate rests on a stored DFT result in VASP's r²SCAN, shifted by a fit to the scale of our DFT code's r²SCAN. Only the shift depends on a structure that a learned potential relaxed."]}, "run_times": {"this_property": ["Our DFT code, r²SCAN single point (8 atoms, 192 k-points): 10 s on 4 vCPUs (Intel Xeon).", "Our DFT code, HSE06 single point with band energies (8 atoms, 192 k-points, bands at 2 k-points): 10 s on 16 vCPUs (Intel Xeon).", "Our DFT code, r²SCAN single point with band energies (8 atoms, 300 k-points, bands at 4 k-points): 7 s on 4 vCPUs (Intel Xeon).", "Our DFT code, r²SCAN DFPT Γ-point phonons, permittivity and Born charges with their ground state (8 atoms, 192 k-points, 192-point k-mesh for the density and further k-points of its own for the field's response): 13 s on 16 vCPUs (Intel Xeon).", "pydefect, finite-size charge corrections, 18 runs: 2 to 4 s each on 4 vCPUs, summing to 45 s.", "Its runs, timed or not, include those on the perfect crystal, and any on an element, but not those behind its hull of competing phases."]}}